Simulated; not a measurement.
{"formula": "In3AlSb4", "space_group": "I-42m", "property": "point defect", "of": {"defect": "interstitial Sb"}, "method": {"name": "r²SCAN+rVV10 supercell at one k-point, searched from several starting structures in PBEsol, corrected for its size, and set against HSE06's band edges", "program": "VASP 6.6.1, with our DFT code for the band edges and the permittivity, and pydefect 0.10.1 for the correction", "known_error": "This sort of defect wasn't checked systematically, but donors' levels deeper than 0.1 eV were 0.4 eV from measured ones on average, and anion vacancies' 0.6 eV; formation energies were 0.5 eV off for Schottky and Frenkel pairs, nearly all in halides, and a like calculation of neutral oxygen vacancies was 0.8 eV off."}, "notes": ["Charges from +1 to −3 were calculated, in a supercell of 48 atoms whose images lie 12.0 Å apart. There, at one mean-value k-point, away from Γ, VASP relaxed 17 defect structures with PBEsol, and then, with r²SCAN+rVV10, the best at each charge that the defect held. A relaxation stops, often at its first step in the second functional, once it is predicted to gain under 4 meV more in the first or 8 meV in the second, and that gain is counted. One that runs out of steps may have up to 50 meV left. The size correction (after Kumagai and Oba) uses a static permittivity of 15.1 to 15.2 by axis.", "The remaining notes are on the crystal's structure and ground state.", "Without spin–orbit coupling, a narrow gap in r²SCAN+rVV10 of a compound of Sb, Te, Hg or Tl can be too wide as well as too narrow.", "With spin–orbit coupling a gap in r²SCAN+rVV10 is usually too narrow, so it needn't be nearer the real one than the gap without."], "caution": "Some of these results are doubtful; see the notes after them.", "structure": {"cell": {"a": 6.425, "c": 12.845}, "sites": [["In", "2a", 0, 0, 0], ["In", "4d", 0, 0.5, 0.25], ["Al", "2b", 0, 0, 0.5], ["Sb", "8i", 0.2395, 0.2395, 0.3792]], "relaxed_in": "r²SCAN+rVV10", "starting_structure": "a guess, made by putting other elements into another crystal's structure, and relaxing or resizing it with learned potentials"}, "values": {"host_band_gap_eV": 0.83, "stable_charges": [1, 0, -1], "transition_levels": [{"charges": "+1/0", "above_valence_band_eV": 0.5, "below_conduction_band_eV": 0.33}, {"charges": "0/-1", "above_valence_band_eV": 0.81, "below_conduction_band_eV": 0.02}], "formation_energy_with_fermi_level_at_valence_band_top_eV": {"+1": 2.21, "0": 2.7, "-1": 3.52, "-2": 5.17}, "formation_energy_with_fermi_level_in_mid_gap_eV": 2.62, "growth_for_these_energies": {"favours_the_defect": "most", "chemical_potentials_from_elements_at_0_K_eV": {"Sb": 0.0}, "in_equilibrium_with": ["elemental Sb"]}, "opposite_growth": {"chemical_potentials_from_elements_at_0_K_eV": {"Sb": -0.4}, "in_equilibrium_with": ["elemental In", "solid InSb from the Materials Project"], "adds_to_formation_energy_eV": 0.4}, "unpaired_electrons": {"+1": 0, "0": 1, "-1": 0}, "capture_of_a_carrier": {"charge_before": 0, "captures": "hole", "zero_phonon_line_eV": 0.5, "relaxation_energy_eV": 0.33, "mean_phonon_energy_meV": null, "huang_rhys_factor": null, "classical_barrier_to_nonradiative_capture_eV": null, "emission_peak_if_radiative_eV": null, "emission_width_at_300_K_eV": null}}, "ground_state": {"method": "r²SCAN+rVV10", "program": "our DFT code", "energy_above_hull_meV_per_atom": 1, "magnetic_order": "none"}, "notes_on_the_results": {"notes": ["Aligned by the mean electrostatic potential, HSE06's valence-band top lies 0.15 eV below r²SCAN+rVV10's, and its conduction-band bottom 0.10 eV above r²SCAN+rVV10's, whose gap is 0.59 eV with the supercell's settings. These values leave out spin–orbit coupling, which narrows the ground state's gap by 0.22 eV. Unless it is said below, a deep level stays put while those edges move, so its depth changes by that edge's shift.", "At a charge of −1, it has 3 In at 2.68 to 2.97 Å and 1 Sb at 2.95 Å, and one Sb atom has moved 1.5 Å away from it. At a charge of 0, with one unpaired electron and 58% of the atoms' spin on two Sb, it has 3 In at 2.73 to 3.04 Å and 1 Sb at 2.86 Å, and one Sb atom has moved 1.5 Å away from it. At a charge of +1, it has 1 In at 2.73 Å, 2 Sb at 2.81 Å and 1 Al at 3.26 Å, and one In atom has moved 1.2 Å away from it.", "At a charge of 0 the defect can capture a hole from the valence-band top, which frees 0.50 eV. The atoms then rearrange, by 96.9 amu^½ Å in mass-weighted distance, and give 0.33 eV to phonons, so the emission peaks at 0.16 eV. Of that relaxation, 0.02 eV is the correction for the cell's size, mostly for the ions' polarisation beyond it. The motion and its forces are only those within the cell. An atom moves by 1.5 Å or more, so that distance is too long if a like site lies nearer. By the forces that set off that motion, the phonons' mean energy is 10 meV, and so the Huang–Rhys factor is 35. That makes the band 0.13 eV wide at half its height in the cold, and 0.31 eV at 300 K. The two states' parabolas cross 0.02 eV up, which is the classical barrier to capture without light. Any error in HSE06's gap passes into these energies. One pair of parabolas doesn't describe so long a move, so the phonons' energy, the Huang–Rhys factor and the barrier can't be trusted. By these energies so much of what the capture frees goes to phonons that it would hardly give light, so its peak and width are only for information. In our tests in GaN, this method's emission peaks were 0.15 to 0.9 eV too low.", "With the Fermi level at the valence-band top, the formation energy is 6.33 eV at a charge of −3. By these runs that charge is never stable, and in a larger cell the defect may not keep it.", "At a charge of −2, where it isn't stable, the last carriers may be the band's own, which only so small a cell holds near the defect. The level (0/−1) lies inside r²SCAN's own conduction band, and would leave the gap if it moved with that edge to HSE06's. The level (0/−1) lies so near the conduction-band bottom that the charge −1 may not be stable. Each charge's spin was chosen at a k-point that splits degenerate levels, and in PBEsol unless another came close there, so a higher one may be the true one. Only its likeliest places were calculated, so a lower one may have been missed. Only the nearest neighbours are listed, so longer bonds may be left out."]}, "run_times": {"this_property": ["Our DFT code, r²SCAN single point, 2 runs (8 atoms): 7 s (32 k-points) and 11 s (147 k-points) on 4 vCPUs (AMD EPYC).", "Our DFT code, r²SCAN single point with band energies, 3 runs (8 atoms): from 11 s (5×5×5 k-mesh, bands at 3 k-points) to 20 s (5×5×5 k-mesh, bands at 61 k-points) on 4 vCPUs, summing to 48 s.", "Our DFT code, HSE06 single point with band energies (8 atoms, 75 k-points, bands at 1 k-point): 52 s on 16 vCPUs (AMD EPYC).", "Our DFT code, r²SCAN DFPT Γ-point phonons, permittivity and Born charges with their ground state (8 atoms, 147 k-points, further k-points of its own for the field's response): 71 s on 16 vCPUs (AMD EPYC).", "pydefect, finite-size charge corrections, 21 runs: 2 to 3 s each on 4 vCPUs, summing to 51 s.", "Its runs, timed or not, include those on the perfect crystal, and any on an element, but not those behind its hull of competing phases."]}}